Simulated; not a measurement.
{"formula": "Co3Ga4", "space_group": "R-3m", "property": "relaxed structure and formation energy", "method": {"name": "r²SCAN", "program": "dft", "known_error": "On magnetic metals in our tests, it missed measured formation enthalpies by 0.08 eV per atom and volumes by 2% on average. Its competing phases and elements may have used one too. Put on one zero, their energies agreed within 0.13 meV per atom in nine of ten, but about one magnetic run in fifty ended in another state."}, "notes": ["A learned potential took the relaxation's first steps, and DFT finished it. No distortion of lower symmetry was looked for, except any that an order of spins or orbitals brings, so the crystal may be unstable against one.", "The hull is built from a list of measured and predicted phases of these elements, in the same method. Most of those were relaxed by a learned potential and then loosely by DFT, which in a few left the potential's cell as it was.", "In our tests the cohesive energies of 22 transition metals missed by 0.4 eV per atom on average, and a compound carries its elements' errors in proportion.", "The states at the Fermi level are averaged over about 0.1 eV.", "A label such as Co1 counts that element's sites, in the structure's order.", "The formation energy is relative to ferromagnetic fcc Co (lower in r²SCAN than its usual form) and α-Ga.", "r²SCAN puts the magnetic metals Cr, Fe and Co too low in energy beside many of their compounds, so one that has been made can seem unstable, most of all where that element is among its competing phases. In our tests, the formation energies of CoSb, Co₂P, Zr₂Co, HfCo₂, FeGe, FeSi and Cr₃Si lay about 0.1 to 0.2 eV per atom above measured ones, but those of Pt's alloys with Cr or Fe (CrPt₃, FePt, FePt₃ and Fe₃Pt) lay about as far below."], "caution": "Some of these results are doubtful; see the notes after them.", "values": {"formation_energy_eV_per_atom": -0.161, "energy_above_hull_meV_per_atom": 34, "cohesive_energy_eV_per_atom": 3.81, "band_gap_eV": 0.0, "states_at_fermi_level_per_eV_per_atom": 0.62, "unenhanced_sommerfeld_coefficient_mJ_per_K2_per_mol_of_atoms": 1.47, "density_g_per_cm3": 8.41, "volume_Å3_per_atom": 12.85, "magnetic_order": "antiferromagnetic", "kind_of_order_is_decided_in_this_method": true, "net_moment_μB_per_formula_unit": 0.0, "dimensions_of_bonding": 3, "is_polar": false, "nearest_neighbours_Å": {"Co–Ga": 2.4}, "neighbours": {"Co1": "8 Ga at 2.50 Å and 6 Co at 2.77 Å", "Co2": "8 Ga at 2.40 to 2.51 Å and 3 Co at 2.77 Å", "Ga1": "5 Co (1 at 2.42, 1 at 2.50 and 3 at 2.51 Å) and 6 Ga (3 at 2.73 and 3 at 2.80 Å)", "Ga2": "7 Co (3 at 2.40, 1 at 2.45 and 3 at 2.50 Å) and 3 Ga at 2.80 Å"}, "lowest_mixture_of_other_formulas": [{"formula": "CoGa", "space_group": "Pm-3m", "share_of_atoms": 0.571, "formation_energy_eV_per_atom": -0.189, "structure_is_from": "the Materials Project"}, {"formula": "CoGa2", "space_group": "P4/mmm", "share_of_atoms": 0.429, "formation_energy_eV_per_atom": -0.204, "structure_is_by_analogy": true}], "energy_above_that_mixture_meV_per_atom": 34}, "structure": {"cell": {"a": 4.016, "c": 19.319}, "sites": [["Co", "3a", 0, 0, 0], ["Co", "6c", 0, 0, 0.2544], ["Ga", "6c", 0, 0, 0.1292], ["Ga", "6c", 0, 0, 0.3811]], "relaxed_in": "r²SCAN", "before_relaxation": {"source": "a calculated one from the Alexandria database", "space_group": "R-3m", "cell": {"a": 4.059, "c": 19.474}, "sites": [["Co", "3a", 0, 0, 0], ["Co", "6c", 0, 0, 0.2549], ["Ga", "6c", 0, 0, 0.1295], ["Ga", "6c", 0, 0, 0.3818]]}}, "notes_on_the_results": {"notes": ["Another structure of this formula, one built by analogy with a form of Fe₃Ga₄, in space group C2/m, lies 1 meV per atom above the crystal, which counts as a tie, and its volume is about 2% larger.", "The relaxed crystal is itself among the listed phases, one from Alexandria.", "DFT often gives a metal weak moments that the real one lacks, so this one's may not be real.", "In its magnetic order, a distortion shifts atoms by up to 0.01 Å, which is averaged out in the structure that is given."]}, "run_times": {"relaxation_and_ground_state": ["The learned potential PET-OMat, first guess at the structure, which DFT may not use (7 atoms): 10 s on 4 vCPUs (Intel Xeon).", "r²SCAN single point, 10 runs: from 8 s (7 atoms, 108 k-points, spin-polarised) to 33 s (14 atoms, 256 k-points, spin-polarised, light settings) on 4 vCPUs (AMD EPYC), summing to 2.4 min.", "r²SCAN single point, 6 runs (spin-polarised): from 11 s (14 atoms, 256 k-points, light settings) to 36 s (14 atoms, 648 k-points) on 16 vCPUs (AMD EPYC), summing to 99 s.", "r²SCAN relaxation, 5 runs (spin-polarised): from 10 s (7 atoms, 500 k-points, 4 steps) to 23 s (14 atoms, 240 k-points, 5 steps) on 16 vCPUs (AMD EPYC), summing to 70 s.", "r²SCAN single point, 2 runs (14 atoms, spin-polarised, light settings): 50 s (250 k-points) and 3.0 min (256 k-points) on 16 vCPUs (AMD EPYC).", "r²SCAN single point with band energies (14 atoms, 648 k-points, bands at 348 k-points, spin-polarised): 61 s on 16 vCPUs (AMD EPYC).", "Together these used 2.2 vCPU-hours."]}}